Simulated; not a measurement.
{"formula": "TlCu2Br3", "space_group": "Cmcm", "property": "refractive index and optical absorption", "method": {"name": "r²SCAN+rVV10 by independent particles, moved to HSE06's gap, without excitons, local fields, phonons or spin–orbit coupling", "program": "dft", "known_error": "In our tests on 54 crystals with direct gaps over 1.2 eV, it missed the refractive index measured below the gap by 3% on average, while Abbe numbers were about a quarter too high, and absorption near the edge was often only half the measured."}, "notes": ["If p, d or f levels of Tl form a band edge, spin–orbit coupling mixes them, which can brighten a weak or forbidden transition, though not one that parity forbids, and can shrink the spread between polarisations.", "The onsets share the error of HSE06's gap. In our tests on ten halides of Tl or Pb, HSE06 without spin–orbit coupling missed the measured gap by 0.3 eV on average, either way.", "In our tests on five halides of Tl or Pb, HSE06's gap with the coupling was 0.4 to 1.0 eV narrower than the measured one.", "Coordinates of k are in the reciprocal axes of the conventional cell.", "The remaining notes are on the crystal's structure and ground state.", "r²SCAN binds monovalent Cu in halides too weakly against divalent Cu and the metal, by 0.3 to 0.5 eV for each Cu atom in our tests against measurement. So it makes the real CuCl, CuBr and CuI unstable, and halides with less Cu too stable.", "r²SCAN+rVV10 puts Cu's and Ag's filled d levels too high, so such a compound's gap is typically 1 to 2 eV too narrow, and can close.", "With spin–orbit coupling a gap in r²SCAN+rVV10 is usually too narrow, so it needn't be nearer the real one than the gap without."], "caution": "Some of these results are doubtful; see the notes after them.", "values": {"refractive_index_at_long_wavelengths": 2.14, "electronic_permittivity": 4.59, "refractive_index_at_589_nm": 2.23, "refractive_index_at_589_nm_by_polarisation": {"along a": 2.23, "along b": 2.18, "along c": 2.29}, "birefringence_at_long_wavelengths": 0.084, "birefringence_at_589_nm": 0.105, "abbe_number": 17, "onset_of_direct_absorption_at_1_per_μm_eV": 3.4, "onset_above_band_gap_eV": 0.23, "onset_of_direct_absorption_at_10_per_μm_eV": 3.73, "direct_absorption_at_589_nm_per_μm": 0, "efficiency_of_an_ideal_solar_cell_0.5_μm_thick_by_direct_absorption_percent": 1.6}, "structure": {"cell": {"a": 9.803, "b": 12.402, "c": 5.135}, "sites": [["Tl", "4c", 0, 0.2015, 0.25], ["Cu", "8e", 0.3248, 0, 0], ["Br", "4c", 0, 0.6126, 0.25], ["Br", "8g", 0.2053, 0.8661, 0.25]], "relaxed_in": "r²SCAN+rVV10", "starting_structure": "a calculated one, made by putting other elements into a structure from the Materials Project or the Crystallography Open Database and relaxing it with the learned potential PET-OMat"}, "ground_state": {"method": "r²SCAN+rVV10", "program": "dft", "energy_above_hull_meV_per_atom": 28, "magnetic_order": "none"}, "notes_on_the_results": {"notes": ["Every transition is moved up by 1.15 eV, which makes the least direct gap 3.33 eV, as in HSE06. The band gap in HSE06 is 3.17 eV, and without phonons nothing is absorbed between the two.", "The transition across r²SCAN+rVV10's least direct gap, at the zone-boundary point k = (0, 1, 0), is weak: its Kane energy 2|p|²/m is 0.28 eV, as a mean over polarisations (0.00 along a, 0.00 along b and 0.83 along c). That is summed over the 2 transitions within about 0.03 eV of the lowest. The first transition at that point whose mean Kane energy is 1 eV or more lies 1.50 eV higher.", "Some polarisation reaches 1 per μm at 3.36 eV, and at 3.66 eV all of them do, a spread of 0.30 eV. By axis, it is first reached at 3.54 eV along a, 3.66 eV along b and 3.36 eV along c.", "Up to 10 eV, the mean ε₂, smoothed by 0.1 eV, has peaks of 4.0 at 5.6 eV and 7.7 at 7.9 eV.", "Sunlight (AM1.5G) offers 1.2 mA/cm² above the band gap of 3.17 eV, of which a film 500 nm thick on a mirror, with no reflection at its front, absorbs 0.6 by direct transitions. With only the radiative loss of a perfect absorber with that gap, a film's efficiency would be 1.6%.", "Spin–orbit coupling, which is left out, narrows the least direct gap by 0.20 eV, and may move the onsets by as much."]}, "run_times": {"this_property": ["HSE06 single point with band energies (12 atoms, 45 k-points, bands at 7 k-points): 29 s on 16 vCPUs (Intel Xeon).", "r²SCAN+rVV10 single point with independent-particle optics (12 atoms, 54 k-points, 129 bands, k·p interpolation between the k-points): 53 s on 4 vCPUs (Intel Xeon).", "r²SCAN+rVV10 single point with independent-particle optics (12 atoms, 54 k-points, 1 k-point for the optics, 22 empty bands): 30 s on 4 vCPUs (Intel Xeon).", "Together these used 13 vCPU-minutes."]}}